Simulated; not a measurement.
{"formula": "K2CdO2", "space_group": "Pbcn", "property": "point defect", "of": {"defect": "Cd vacancy"}, "method": {"name": "HSE06 supercell at one k-point, with the atoms held where r²SCAN left them after a search in PBEsol, and corrected for its size", "program": "VASP 6.6.1, with our DFT code for the band gap and the permittivities, and pydefect 0.10.1 for the correction", "known_error": "This sort of defect wasn't checked systematically, but donors' levels deeper than 0.1 eV were 0.3 eV from measured ones on average, and anion vacancies' 0.5 eV; it binds localised holes less deeply than our study in r²SCAN, by up to 2 eV in the widest gaps."}, "notes": ["Charges from +2 to −2 were calculated, in a supercell of 80 atoms whose images lie 12.3 Å apart. There, at one mean-value k-point, away from Γ, VASP relaxed 30 defect structures with PBEsol, and then, with r²SCAN, the best at each charge that the defect held. A relaxation stops, often at its first step in the second functional, once it is predicted to gain under 4 meV more in the first or 8 meV in the second, and that gain is counted. One that runs out of steps may have up to 50 meV left. The size correction (after Kumagai and Oba) uses a static permittivity of 8.4 to 11.5 by axis.", "The remaining notes are on the crystal's structure and ground state.", "The gap of an oxide of Zn, Cd, In or tetravalent Sn in r²SCAN is often half the real one."], "caution": "Some of these results are doubtful; see the notes after them.", "values": {"stable_charges": null, "transition_levels": null}, "structure": {"cell": {"a": 9.974, "b": 6.173, "c": 6.196}, "sites": [["K", "8d", 0.1554, 0.102, 0.1087], ["Cd", "4c", 0, 0.5388, 0.25], ["O", "8d", 0.0992, 0.3003, 0.4794]], "relaxed_in": "r²SCAN", "starting_structure": "a measured one from the Crystallography Open Database"}, "ground_state": {"method": "r²SCAN", "program": "our DFT code", "energy_above_hull_meV_per_atom": 0, "magnetic_order": "none"}, "notes_on_the_results": {"notes": ["VASP then ran HSE06 on five of the defect's structures and on the perfect cell, with the atoms held. Those are the states that were stable in r²SCAN or might become so, and the hybrid hasn't tested any other charge. The valence-band top is the perfect cell's highest level, moved by r²SCAN's step from its k-point to the true top, and the gap of 2.7 eV is HSE06's by our DFT code.", "Its levels in HSE06 aren't settled, since not every run finished soundly.", "Counting from the valence-band top, the study from r²SCAN's energies, in the same gap, has (+1/0) at 0.86 eV; (0/−1) unsettled at 0.89 eV; (−1/−2) at 1.85 eV. That study's energy at a charge of −1 isn't plain r²SCAN's, whose self-interaction tends to spread a carrier. The trapped hole's energy is taken from its orbital, as calculated in the same structure without that carrier.", "These further numbers aren't settled. By HSE06's own states, at +1, 0, −1 and −2, (+1/0) lies 0.92 eV above the valence-band top, the metastable (−1/−2) lies 1.30 eV below the conduction-band bottom and (0/−2) lies 1.24 eV below the conduction-band bottom.", "The remaining notes are on the crystal's structure and ground state.", "Learned potentials relaxed some other structures of this formula and put them higher, and DFT didn't calculate them, so one may still be lower."]}, "run_times": {"this_property": ["Our DFT code, r²SCAN single point (20 atoms, 24 k-points): 21 s on 4 vCPUs (Intel Xeon).", "Our DFT code, HSE06 single point (20 atoms, 24 k-points): 69 s on 16 vCPUs (AMD EPYC).", "Our DFT code, r²SCAN single point with band energies (20 atoms, 75 k-points, bands at 4 k-points): 37 s on 4 vCPUs (Intel Xeon).", "Our DFT code, r²SCAN DFPT Γ-point phonons, permittivity and Born charges with their ground state (20 atoms, 36 k-points, further k-points of its own for the field's response): 97 s on 16 vCPUs (AMD EPYC).", "pydefect, finite-size charge corrections, 35 runs: 2 to 4 s each on 4 vCPUs, summing to 77 s.", "Its runs, timed or not, include those on the perfect crystal, and the semilocal search for the defect's structures."]}}